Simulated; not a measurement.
{"formula": "TlCdO(AsO4)", "space_group": "C2/c", "property": "orbital make-up of the electronic states", "method": {"name": "r²SCAN, with Löwdin's projections of the states", "program": "our DFT code", "known_error": "In our tests on 61 crystals, our DFT code and VASP agreed within 0.05 eV on a centre and 1 point on a share nine times in ten, but another choice of orbitals often changes a share by 10 to 60% of itself, and typically moves a centre by 0.1 eV, or by 0.3 for an early metal's d and 0.7 for a metal's p."}, "notes": ["Our DFT code projects the states on free atoms' orbitals, made orthogonal by Löwdin's method, and our own script averages over energy, so counts and shares are approximate.", "A shell's centre is the mean energy of the middle 80% of its filled states, over all its element's atoms, and its marks are the means around their 10% and 90% points. Its count includes its share of the bonds, so a formally empty shell has one too.", "What a shell has below the lowest energy that is counted, as in the 2s bands of N, O and F, is left out, so its count can be short.", "In our tests against measurement (in arXiv:1505.05245 and arXiv:2007.11150), r²SCAN put the d states of Zn and Cd 1.6 to 3.2 eV too high.", "Energies are from the valence-band top, and states are counted down to −12 eV, or −17 for Tl 6s, Cd 4d and As 4s. A shell may have gaps between its marks, so its centre is a mean and needn't be a level. Weight in a distant band can pull a mark far out, and the centre too.", "The shares of the highest filled and the lowest empty state are means over any states that are degenerate with them. Those within 0.3 eV can differ, since a flatter band nearby can outweigh that state.", "These states are calculated without spin–orbit coupling, which would split Tl 6p.", "The remaining notes are on the crystal's structure and ground state.", "The gap of an oxide of Zn, Cd, In or tetravalent Sn in r²SCAN is often half the real one."], "caution": "Some of these results are doubtful; see the notes after them.", "values": {"filled_shells": {"Tl 6s": {"electrons_per_atom": 0.8, "centre_eV": -5.22, "lower_mark_eV": -7.8, "upper_mark_eV": -2.5}, "Tl 6p": {"electrons_per_atom": 0.7, "centre_eV": -3.46, "lower_mark_eV": -7.1, "upper_mark_eV": -1.4}, "Cd 4d": {"electrons_per_atom": 9.9, "centre_eV": -6.62, "lower_mark_eV": -6.9, "upper_mark_eV": -5.5}, "As 4s": {"electrons_per_atom": 0.5, "centre_eV": -8.36, "lower_mark_eV": -9.9, "upper_mark_eV": -6.9}, "As 4p": {"electrons_per_atom": 1.2, "centre_eV": -4.57, "lower_mark_eV": -6.3, "upper_mark_eV": -2.9}, "O 2p": {"electrons_per_atom": 5.0, "centre_eV": -2.41, "lower_mark_eV": -6.2, "upper_mark_eV": -0.6}}, "shares_within_0.3_eV_of_the_valence_band_top_percent": {"O 2p": 91, "Tl 6s": 1, "Cd 4d": 1, "the rest": 6}, "shares_within_0.3_eV_of_the_conduction_band_bottom_percent": {"Tl 6s": 27, "O 2p": 15, "As 4s": 6, "Tl 6p": 1, "the rest": 50}, "shares_of_the_highest_filled_state_percent": {"O 2p": 89, "Tl 6s": 2, "Cd 4d": 1, "the rest": 7}, "shares_of_the_lowest_empty_state_percent": {"Tl 6s": 28, "O 2p": 11, "As 4s": 7, "the rest": 55}}, "structure": {"cell": {"a": 7.224, "b": 9.203, "c": 7.273, "beta": 112.38}, "sites": [["Tl", "4a", 0, 0, 0], ["Cd", "4e", 0, 0.3343, 0.25], ["As", "4e", 0, 0.6632, 0.25], ["O", "4e", 0, 0.1041, 0.25], ["O", "8f", 0.1175, 0.2324, 0.636], ["O", "8f", 0.156, 0.4551, 0.9185]], "relaxed_in": "r²SCAN", "starting_structure": "a calculated one from the Alexandria database"}, "ground_state": {"method": "r²SCAN", "program": "our DFT code", "energy_above_hull_meV_per_atom": 32, "magnetic_order": "none"}, "notes_on_the_results": {"notes": ["The rest of the states lies in shells that aren't named, such as most elements' outer s, or in no orbital, as between the atoms. At the conduction-band bottom it is so large that the named shells are a poor description. Most metals' empty p shells aren't projected on, so their neighbours' counts and shares take in part of that weight."]}, "run_times": {"this_property": ["Our DFT code, r²SCAN single point with density of states (16 atoms, 100 k-points, 900-point k-mesh for the density of states): 47 s on 16 vCPUs (Intel Xeon)."]}}